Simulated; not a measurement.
{"formula": "Mn2Fe(CN)6", "space_group": "P-31m", "property": "altermagnetism and spin splitting", "method": {"name": "r²SCAN", "program": "dft", "known_error": "Its classing of a given order agreed with a second analysis for all 137 antiferromagnets in our tests, so it is as sure as the calculated order and structure."}, "notes": ["The remaining notes are on the crystal's structure and ground state.", "r²SCAN can choose the wrong magnetic order, or give one to a crystal that really has none."], "caution": "The crystal's structure or ground state is in some doubt; see the notes after the results.", "structure": {"cell": {"a": 5.982, "c": 6.433}, "sites": [["Mn", "2c", "1/3", "2/3", 0], ["Fe", "1b", 0, 0, 0.5], ["C", "6k", 0.2445, 0, 0.3215], ["N", "6k", 0.3826, 0, 0.1916]], "relaxed_in": "r²SCAN", "starting_structure": "a calculated one from the Open Quantum Materials Database"}, "values": {"is_altermagnet": false, "largest_spin_moment_within_a_sphere_μB": 4.22}, "ground_state": {"method": "r²SCAN", "program": "dft", "energy_above_hull_meV_per_atom": 191, "magnetic_order": "antiferromagnetic"}, "notes_on_the_results": {"notes": ["In the calculated order, spins are opposed in all of the Mn–Mn pairs at 3.45 Å. The real crystal's pattern can be another.", "It isn't an altermagnet, since a translation takes one spin's atoms to the other's, which makes the two spins' bands the same at every k-point. None of the orders that were searched is one.", "The remaining notes are on the crystal's structure and ground state.", "Without a U, the gap in r²SCAN of a compound with moments on an open d shell can be several times too narrow."]}}